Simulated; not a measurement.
{"formula": "CaSb2Te4", "space_group": "R-3m", "property": "refractive index and optical absorption", "method": {"name": "r²SCAN+rVV10 by independent particles, moved to HSE06's gap, without excitons, local fields, phonons or spin–orbit coupling", "program": "dft", "known_error": "In our test on PbTe, whose gap spin–orbit coupling nearly closes, this method falsely made it a solar cell of 28% efficiency."}, "notes": ["Local fields would lower the index and the absorption most for light polarised perpendicular to its layers. In our tests on four layered semiconductors, that index less the one within the layers was 0.2 to 0.6 too high, so a large birefringence may be half the real one, and a small one many times too small or of the wrong sign. If p, d or f levels of Sb and Te form a band edge, spin–orbit coupling mixes them, which can brighten a weak or forbidden transition, though not one that parity forbids.", "The remaining notes are on the crystal's structure and ground state.", "The ground state's two gaps alone don't show whether spin–orbit coupling has inverted the bands.", "Without spin–orbit coupling, a narrow gap in r²SCAN+rVV10 of a compound of Sb, Te, Hg or Tl can be too wide as well as too narrow.", "With spin–orbit coupling a gap in r²SCAN+rVV10 is usually too narrow, unless the bands are inverted, so it needn't be nearer the real one than the gap without."], "caution": "Some of these results are doubtful; see the notes after them.", "values": {"refractive_index_at_long_wavelengths": 4.2, "electronic_permittivity": 17.6, "refractive_index_at_589_nm": 4.97, "refractive_index_at_589_nm_by_polarisation": {"across c": 4.92, "along c": 5.25}, "birefringence_at_long_wavelengths": 0.345, "birefringence_at_589_nm": 0.333, "abbe_number": null, "onset_of_direct_absorption_at_1_per_μm_eV": 1.08, "onset_above_band_gap_eV": 0.21, "onset_of_direct_absorption_at_10_per_μm_eV": 1.41, "direct_absorption_at_589_nm_per_μm": 38, "efficiency_of_an_ideal_solar_cell_0.5_μm_thick_by_direct_absorption_percent": 24.9}, "structure": {"cell": {"a": 4.341, "c": 42.361}, "sites": [["Ca", "3a", 0, 0, 0], ["Sb", "6c", 0, 0, 0.4254], ["Te", "6c", 0, 0, 0.1309], ["Te", "6c", 0, 0, 0.2885]], "relaxed_in": "r²SCAN+rVV10", "starting_structure": "a calculated one, made by putting other elements into a structure from the Materials Project or the Crystallography Open Database and relaxing it with the learned potential PET-OMat"}, "ground_state": {"method": "r²SCAN+rVV10", "program": "dft", "energy_above_hull_meV_per_atom": 39, "magnetic_order": "none"}, "notes_on_the_results": {"notes": ["Spin–orbit coupling takes much of HSE06's gap, so this spectrum, which lacks it, may be far from the real one.", "Every transition is moved up by 0.20 eV, which makes the least direct gap 0.87 eV, as in HSE06. That is also its band gap.", "The transition across r²SCAN+rVV10's least direct gap, at Γ, is weak: its Kane energy 2|p|²/m is 0.50 eV, as a mean over polarisations (0.00 across c and 1.5 along c). The first transition at that point whose mean Kane energy is 1 eV or more lies 0.27 eV higher.", "The polarisations' onsets lie close together: their spread, from where one reaches 1 per μm to where all do, is 0.05 eV.", "Up to 8 eV, the mean ε₂, smoothed, has a peak of 31 at 3.0 eV.", "Light of 589 nm lies above the direct gap, so the index there is the real part of a complex one, which we haven't tested and which can change fast with the wavelength. The mean index doesn't rise from 656 nm to 486, where it is 5.21 and 4.72, so it has no Abbe number.", "Sunlight (AM1.5G) offers 52.1 mA/cm² above the band gap of 0.87 eV, of which a film 500 nm thick on a mirror, with no reflection at its front, absorbs 46.6. With only the radiative loss of a perfect absorber with that gap, a film's efficiency would be 24.9%.", "Spin–orbit coupling, which is left out, narrows the least direct gap by 0.36 eV, and may move the onsets by as much. A solar cell's efficiency could be far from this one.", "The onsets share the error of HSE06's gap. In our tests on 27 semiconductors to which it gave under 1 eV, HSE06 missed the measured gap by 0.2 eV on average."]}, "run_times": {"this_property": ["HSE06 single point with band energies (7 atoms, 100 k-points, bands at 3 k-points): 41 s on 16 vCPUs (Intel Xeon).", "r²SCAN+rVV10 single point with independent-particle optics, 2 runs (7 atoms, 128 k-points): 20 s (1 k-point for the optics, 18 empty bands) and 6.7 min (46 empty bands) on 4 vCPUs (AMD EPYC).", "Together these used 39 vCPU-minutes."]}}